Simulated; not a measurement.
{"formula": "Ti4GeSi7", "space_group": "P-1", "property": "lattice thermal conductivity", "of": {"temperature_K": 600}, "method": {"name": "the phonons' Boltzmann equation with three-phonon, four-phonon and isotope scattering but none by electrons, and wave-like tunnelling between branches, on forces from r²SCAN", "program": "The DFT code, phono3py 4.13 and FourPhonon 1.3, with our own scripts for the force constants", "known_error": "In our test on six metals, against the lattice's part in published calculations that have the electrons' scattering, three came within 15% and three were about 2 to 4 times too high, and four carbides and nitrides that we checked for their high values were 4 to 9 times too high."}, "notes": ["The conductivity is the ordered model's. Scattering by disorder is left out, so the disordered alloy's may be several times lower, above all where it mixes unlike masses.", "The conductivity is a mean over directions, for the perfect lattice as it is at 0 K, whether or not that survives to this temperature.", "The force constants were fitted to the forces in 142 randomly displaced supercells, without the long-range forces of Born charges, which need a gap.", "In r²SCAN the crystal has no gap, or one of under 0.1 eV. Heat that electrons carry, which is most of a good metal's, is left out, and so is their scattering of phonons. In our test, InAs, InSb and black phosphorus, whose calculated gaps are under 0.1 eV, came within 13% of their measured conductivities. Cu, TiC and θ-TaN came within 15% of the lattice's part in published calculations that have that scattering, but W was 4 times as high. Al was about 2 to 3.5 times as high as published even without it. TiN, HfN, TaC and NbC, which were checked for their high values, were 4 to 9 times as high as published lattice parts.", "The strongest bonds set the cubic forces' share, which says little of a loosely held atom.", "The carriers' medians are weighted by the heat that each mode carries, and that of the free path needn't be the product of the other two. These medians follow whichever modes still carry the heat, so more scattering can raise them.", "Branches are counted from the lowest at each wavevector.", "The phonons' mesh has 343 wavevectors, and a listed mode's share of the heat is that of all its equivalent wavevectors together. The modes nearest Γ also stand for the longer waves that the mesh misses, so their shares, and those of the lowest frequencies, depend on the mesh.", "Tunnelling between branches is in the conductivity, and is left out of the shares of the heat and of the medians. Tunnelling isn't calculated again for any figure in grains, with one isotope or without four-phonon scattering.", "The grains' walls are taken to scatter every phonon.", "The heat capacity and the diffusivity too are the vibrations' alone.", "The supercells' electrons are smeared by 0.2 eV, which weakens any anomaly that comes from the Fermi surface.", "Wavevectors q are in the reciprocal axes of the conventional cell."], "values": {"conductivity_W_per_m_K": 7.7, "conductivity_by_axis_W_per_m_K": {"a": 9.3, "b": 5.9, "c": 9.2}, "principal_conductivities_W_per_m_K": [4.8, 9.0, 9.4], "isotopically_pure_conductivity_W_per_m_K": 8.0, "conductivity_in_100_nm_grains_W_per_m_K": 6.0, "lattice_thermal_diffusivity_mm2_per_s": 2.8, "isochoric_heat_capacity_MJ_per_m3_K": 2.76, "heat_carriers": {"median_free_path_nm": 19, "median_speed_km_per_s": 4.0, "median_lifetime_ps": 4.6, "percent_of_heat_capacity_that_carries_half_the_heat": 1.3}, "frequency_below_which_heat_is_carried_cm-1": {"50%": 106, "90%": 274}, "percent_of_heat_by_frequency_cm-1": {"0 to 50": 15, "50 to 100": 31, "100 to 150": 17, "150 to 200": 8, "200 to 250": 13, "250 to 300": 9, "300 to 350": 5, "over 350": 2}, "percent_of_heat_by_branch": {"1": 21, "2": 16, "3": 20, "4": 4, "5": 2, "6": 1, "7 to 72": 37}, "modes_that_carry_the_most_heat": [{"branch": 3, "at": "q = (0, 0, 1/7)", "equivalent_wavevectors": 2, "frequency_cm-1": 55, "speed_km_per_s": 7.7, "lifetime_ps": 27, "percent_of_heat": 2.8}, {"branch": 3, "at": "q = (0, 1/7, 0)", "equivalent_wavevectors": 2, "frequency_cm-1": 45, "speed_km_per_s": 6.3, "lifetime_ps": 35, "percent_of_heat": 2.5}, {"branch": 3, "at": "q = (1/7, 1/7, 0)", "equivalent_wavevectors": 2, "frequency_cm-1": 67, "speed_km_per_s": 8.3, "lifetime_ps": 9.9, "percent_of_heat": 1.3}, {"branch": 3, "at": "q = (1/7, 0, 1/7)", "equivalent_wavevectors": 2, "frequency_cm-1": 68, "speed_km_per_s": 8.4, "lifetime_ps": 9.3, "percent_of_heat": 1.3}, {"branch": 3, "at": "q = (0, 1/7, −1/7)", "equivalent_wavevectors": 2, "frequency_cm-1": 66, "speed_km_per_s": 7.5, "lifetime_ps": 13, "percent_of_heat": 1.2}, {"branch": 2, "at": "q = (0, 1/7, 0)", "equivalent_wavevectors": 2, "frequency_cm-1": 36, "speed_km_per_s": 5.1, "lifetime_ps": 24, "percent_of_heat": 1.1}, {"branch": 1, "at": "q = (0, 0, 1/7)", "equivalent_wavevectors": 2, "frequency_cm-1": 34, "speed_km_per_s": 4.9, "lifetime_ps": 25, "percent_of_heat": 1.1}, {"branch": 3, "at": "q = (1/7, 1/7, 1/7)", "equivalent_wavevectors": 2, "frequency_cm-1": 72, "speed_km_per_s": 8.2, "lifetime_ps": 8.8, "percent_of_heat": 1.0}], "heat_capacity_weighted_anharmonic_linewidth_percent_of_frequency": 1.1, "cubic_forces_at_classical_thermal_displacements_percent_of_harmonic": 20, "four_phonon_percent_of_heat_carrying_phonons_scattering": 10, "tunnelling_percent_of_conductivity": 12}, "structure": {"cell": {"a": 7.152, "b": 7.91, "c": 7.931, "alpha": 89.77, "beta": 63.2, "gamma": 63.12}, "sites": [["Ti", "2i", 0.0044, 0.2903, 0.4467], ["Ti", "2i", 0.2472, 0.7085, 0.0511], ["Ti", "2i", 0.2579, 0.29, 0.9482], ["Ti", "2i", 0.4922, 0.7085, 0.553], ["Ge", "2i", 0.0746, 0.3806, 0.7202], ["Si", "2i", 0.062, 0.9993, 0.6249], ["Si", "2i", 0.175, 0.6223, 0.7817], ["Si", "2i", 0.1875, -0.0003, 0.8752], ["Si", "2i", 0.3129, 0.9994, 0.1247], ["Si", "2i", 0.3279, 0.3776, 0.2205], ["Si", "2i", 0.4295, 0.6127, 0.2782], ["Si", "2i", 0.4366, 0.0002, 0.3748]], "relaxed_in": "r²SCAN", "starting_structure": "an ordered model of a disordered alloy, made by putting other elements into a structure from the Materials Project or the Crystallography Open Database and relaxing it with the learned potential PET-OMat"}, "ground_state": {"method": "r²SCAN", "program": "dft", "energy_above_hull_meV_per_atom": 21, "magnetic_order": "none"}, "notes_on_the_results": {"notes": ["The direction of the lowest principal value lies along the normal to a and c.", "The conductivity would be 13% higher without four-phonon scattering, and unchanged in the relaxation-time approximation.", "Our own correction for the longest sound waves, which phono3py's mesh samples poorly, gives 11% of the conductivity.", "A separate calculation of its harmonic spectrum, by frozen waves, found no imaginary mode at its own wavevectors."]}, "run_times": {"this_property": ["Drawing of randomly displaced supercells: 5 s on 4 vCPUs (AMD EPYC).", "r²SCAN single point, 146 runs: from 22 s (72 atoms, 18 k-points) to 2.5 min (120 atoms, 24 k-points) on 16 vCPUs (AMD EPYC), summing to 2.1 h.", "phono3py and FourPhonon, phonon Boltzmann transport with three-phonon scattering and randomly sampled four-phonon processes, after a fit of force constants to given forces (24 atoms, 343 three-phonon q-points): 33 min on 16 vCPUs (AMD EPYC).", "Together these used 43 vCPU-hours."]}}